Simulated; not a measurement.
{"formula": "C12H12CdCl2N2O2", "space_group": "P-1", "property": "one free layer's structure and bands, and the energy to peel it off the crystal", "method": {"name": "r²SCAN+rVV10, with HSE06 for the gap that is marked so", "program": "dft", "known_error": "In our tests its exfoliation energies lay within the wide scatter of measurements for three crystals and 35% under the one measurement for a fourth, the gaps of 11 monolayers were on average a fifth narrower than tunnelling spectra give on a substrate (which itself narrows them), and the ionisation energies of three dichalcogenides were within 0.15 eV of the usual values on a substrate, so that with the narrow gaps their affinities came out 0.4 to 0.6 eV too large, while wide-gap BN's ionisation energy was 1.5 eV too small. Those tests were all without HSE06."}, "notes": ["Here k is in the reciprocal vectors of the layer's cell.", "The layer's values leave out spin–orbit coupling.", "The shortest contact between the crystal's layers is H–H.", "The layer was relaxed with about 14 Å of vacuum between its images, keeping its symmetry, and wasn't tested for distortions or unstable vibrations. Its cell is converged to about 0.3% by its stress, with any steps made between relaxations in fixed cells.", "The space group and the ground state are the bulk crystal's, as are the sizes of the errors in the later notes, though their warnings about the method hold for the layer too.", "The remaining notes are on the crystal's structure and ground state.", "The gap in r²SCAN+rVV10 is typically 20 to 30% too narrow, by our tests."], "caution": "Some of these results are doubtful; see the notes after them.", "values": {"exfoliation_energy_meV_per_Å2": 21.8, "exfoliation_energy_meV_per_atom": 27, "layer_band_gap_eV": 3.1, "layer_gap_is_direct": false, "layer_least_direct_gap_eV": 3.21, "layer_valence_top_at": "k = (0.5, −0.5)", "layer_conduction_bottom_at": "k = (0, 0.5)", "layer_band_gap_hse06_eV": 3.86, "layer_ionisation_energy_eV": 5.41, "layer_electron_affinity_eV": 2.31, "layer_magnetic_order": "none", "layer_thickness_between_outermost_nuclei_Å": 9.48, "layer_strain_when_freed_percent": {"least": -1.6, "greatest": 1.0}, "layer_spacing_in_the_crystal_Å": 7.81, "shortest_contact_between_layers_Å": 2.06}, "structure": {"free_layer": {"layer_group_in_its_standard_setting": "p-1", "cell": {"a": 3.829, "b": 9.969, "gamma": 98.72}, "columns": ["element", "x", "y", "height_Å"], "atoms": [["N", 0.9316, 0.8201, -1.732], ["N", 0.0684, 0.1798, 1.732], ["H", 0.6781, 0.8037, -4.741], ["H", 0.0644, 0.7253, -4.607], ["H", 0.9209, 0.975, -3.151], ["H", 0.3125, 0.9042, -3.123], ["H", 0.2856, 0.4753, -2.332], ["H", 0.0714, 0.2999, -0.675], ["H", 0.9286, 0.7001, 0.675], ["H", 0.7144, 0.5247, 2.332], ["H", 0.6875, 0.0958, 3.123], ["H", 0.0791, 0.025, 3.151], ["H", 0.9356, 0.2747, 4.607], ["H", 0.3219, 0.1963, 4.741], ["Cd", 0.0, 0.0, 0.0], ["C", 0.8668, 0.7702, -4.046], ["C", 0.026, 0.8796, -3.051], ["C", 0.7492, 0.7027, -1.924], ["C", 0.3799, 0.4858, -1.312], ["C", 0.6158, 0.6006, -0.93], ["C", 0.2634, 0.386, -0.387], ["C", 0.7366, 0.614, 0.387], ["C", 0.3842, 0.3994, 0.93], ["C", 0.6201, 0.5142, 1.312], ["C", 0.2508, 0.2973, 1.924], ["C", 0.974, 0.1204, 3.051], ["C", 0.1332, 0.2298, 4.046], ["O", 0.6793, 0.6647, -3.213], ["O", 0.3207, 0.3353, 3.213], ["Cl", 0.5558, 0.1126, -1.389], ["Cl", 0.4442, 0.8874, 1.389]], "relaxed_in": "r²SCAN+rVV10"}, "bulk_crystal": {"cell": {"a": 3.853, "b": 7.893, "c": 9.94, "alpha": 84.09, "beta": 82.65, "gamma": 83.68}, "sites": [["N", "2i", 0.0152, 0.2154, 0.8044], ["H", "2i", 0.0288, 0.6018, 0.0533], ["H", "2i", 0.0793, 0.9075, 0.6972], ["H", "2i", 0.1955, 0.5969, 0.766], ["H", "2i", 0.184, 0.41, 0.3173], ["H", "2i", 0.4068, 0.6062, 0.1332], ["H", "2i", 0.3437, 0.7023, 0.5309], ["Cd", "1a", 0, 0, 0], ["C", "2i", 0.0201, 0.5129, 0.7345], ["C", "2i", 0.1206, 0.6152, 0.1507], ["C", "2i", 0.1922, 0.2409, 0.6866], ["C", "2i", 0.2687, 0.9464, 0.6127], ["C", "2i", 0.3564, 0.1147, 0.5943], ["C", "2i", 0.4128, 0.8327, 0.519], ["O", "2i", 0.2223, 0.4048, 0.6365], ["Cl", "2i", 0.4186, 0.178, 0.1001]], "relaxed_in": "r²SCAN+rVV10", "starting_structure": "a measured one from the Crystallography Open Database"}}, "ground_state": {"method": "r²SCAN+rVV10", "program": "dft", "energy_above_hull_meV_per_atom": 215, "magnetic_order": "none"}, "notes_on_the_results": {"notes": ["Where the edges lie is less sure than the gap, since other valleys may come close.", "In HSE06, by the DFT code, at the same positions and without spin–orbit coupling, the layer's gap is 3.86 eV, indirect by 0.13 eV. The crystal's gap in HSE06 is 3.64 eV."]}, "run_times": {"this_property": ["r²SCAN+rVV10 single point, 14 runs (31 atoms): from 7 s to 14 s (both of those: 72 k-points) on 16 vCPUs (AMD EPYC), summing to 2.4 min.", "r²SCAN+rVV10 relaxation in a fixed cell, 9 runs (31 atoms): from 17 s (18 k-points, cell with vacuum, 7 steps) to 35 s (72 k-points, 11 steps) on 16 vCPUs (AMD EPYC), summing to 3.7 min.", "r²SCAN+rVV10 single point with band energies, 2 runs (31 atoms, 18 k-points, cell with vacuum): 19 s (bands at 54 k-points) and 23 s (bands at 42 k-points) on 16 vCPUs (AMD EPYC).", "HSE06 single point with band energies (31 atoms, 10 k-points, bands at 3 k-points, cell with vacuum): 29 s on 32 vCPUs (AMD EPYC).", "HSE06 single point with band energies (31 atoms, 36 k-points, bands at 2 k-points): 29 s on 16 vCPUs (AMD EPYC).", "Together these used 2.2 vCPU-hours."]}}